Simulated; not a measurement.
{"series": "Core levels after adsorption of SiH2 on Ru(0001)", "what_changes": "how the surface is ended", "about": "These values are gathered from the members' own records, and the series may have further members that aren't given here. A pair of members is compared in the methods that have both. The methods disagree on it if two put it in opposite orders, each by more than any stated margin, and it's otherwise too close to tell if one is within that margin. Signs are counted likewise. A percentage is null where the mean size is within the margin. Agreement between methods doesn't show that they're right.", "quantities": [{"quantity": "Si 2p3/2 binding energy from the Fermi level, in eV", "methods_and_checks": ["Plane-wave PAW DFT in VASP 6.6.1, as the difference of total energies with and without a core hole, corrected on a surface for the hole's periodic images. Each functional takes the same structure, which r²SCAN+rVV10 in our DFT code relaxed, mostly from a learned potential's proposal. Each element's binding energies are tied to one measured line, so the functionals' agreement on their size shows little, and it's their changes between members that test them. The runs have a frozen core, and on our test molecules r²SCAN's 2p shifts of Al, Si, P and S were on average 6 to 7% larger than all-electron PySCF's, by up to 0.6 eV, and some metals' were off by as large a share or more. A small shift whose initial- and final-state parts nearly cancel can be off by a larger one. A member with unlike atoms of an element gives the sort that its note names. Unless the quantity names an element, that atom can be of another element from one member to the next, as the one that binds comes first. Outside metals each face has its own zero, its vacuum level, so a change of binding energy between faces includes that of their potentials, and spectra wouldn't show it as it stands. Members can differ in their site and coverage, and their own records have the known errors."], "members": [{"member": "bare Ru(0001)", "note": "2p3/2 of Si in SiH2, bonded to 2 H, and to 3 Ru of the surface; its own record has a doubt; its sort is unchecked against measurements", "r²SCAN": 99.18, "RPBE": 99.25, "PBEsol": 99.32}, {"member": "Ru(0001), with a full layer of H in fcc hollows", "note": "2p3/2 of Si in SiH2, bonded to 3 H, and to 3 Ru of the surface; its sort is unchecked against measurements", "r²SCAN": 99.57, "RPBE": 99.62, "PBEsol": 99.65}, {"member": "Ru(0001), with a quarter layer of O in hcp hollows (2×2)", "note": "2p3/2 of Si in SiH2, bonded to 2 H, and to O and 2 Ru of the surface; its sort is unchecked against measurements", "r²SCAN": 99.67, "RPBE": 99.71, "PBEsol": 99.73}], "agreement": {"margin": 0.1, "all methods": {"on_each_member's_sign": {"agree": 3, "disagree": 0}, "on_each_pair's_order": {"agree": 2, "disagree": 0, "too_close_to_tell": 1}}, "RPBE against r²SCAN": {"on_each_member's_sign": {"agree": 3, "disagree": 0}, "on_each_pair's_order": {"agree": 2, "disagree": 0, "too_close_to_tell": 1}, "mean_difference": 0.0533, "mean_absolute_difference_as_percent_of_the_mean_size": 0.1, "mean_absolute_difference_in_changes_between_members_as_percent_of_their_mean_size": 6.1}, "PBEsol against r²SCAN": {"on_each_member's_sign": {"agree": 3, "disagree": 0}, "on_each_pair's_order": {"agree": 2, "disagree": 0, "too_close_to_tell": 1}, "mean_difference": 0.0933, "mean_absolute_difference_as_percent_of_the_mean_size": 0.1, "mean_absolute_difference_in_changes_between_members_as_percent_of_their_mean_size": 16.3}}}, {"quantity": "shift from free SiH2's Si bonded to 2 H, in eV", "methods_and_checks": ["Plane-wave PAW DFT in VASP 6.6.1, as the difference of total energies with and without a core hole, corrected on a surface for the hole's periodic images. Each functional takes the same structure, which r²SCAN+rVV10 in our DFT code relaxed, mostly from a learned potential's proposal. Each element's binding energies are tied to one measured line, so the functionals' agreement on their size shows little, and it's their changes between members that test them. The runs have a frozen core, and on our test molecules r²SCAN's 2p shifts of Al, Si, P and S were on average 6 to 7% larger than all-electron PySCF's, by up to 0.6 eV, and some metals' were off by as large a share or more. A small shift whose initial- and final-state parts nearly cancel can be off by a larger one. A member with unlike atoms of an element gives the sort that its note names. Unless the quantity names an element, that atom can be of another element from one member to the next, as the one that binds comes first. Outside metals each face has its own zero, its vacuum level, so a change of binding energy between faces includes that of their potentials, and spectra wouldn't show it as it stands. Members can differ in their site and coverage, and their own records have the known errors."], "members": [{"member": "bare Ru(0001)", "note": "2p3/2 of Si in SiH2, bonded to 2 H, and to 3 Ru of the surface; counted from free SiH2's Si bonded to 2 H; its own record has a doubt; its sort is unchecked against measurements", "r²SCAN": -4.06, "RPBE": -4.18, "PBEsol": -3.92}, {"member": "Ru(0001), with a full layer of H in fcc hollows", "note": "2p3/2 of Si in SiH2, bonded to 3 H, and to 3 Ru of the surface; counted from free SiH2's Si bonded to 2 H; its sort is unchecked against measurements", "r²SCAN": -3.71, "RPBE": -3.83, "PBEsol": -3.74}, {"member": "Ru(0001), with a quarter layer of O in hcp hollows (2×2)", "note": "2p3/2 of Si in SiH2, bonded to 2 H, and to O and 2 Ru of the surface; counted from free SiH2's Si bonded to 2 H; its sort is unchecked against measurements", "r²SCAN": -3.4, "RPBE": -3.57, "PBEsol": -3.39}], "agreement": {"margin": 0.1, "all methods": {"on_each_member's_sign": {"agree": 3, "disagree": 0}, "on_each_pair's_order": {"agree": 3, "disagree": 0}}, "RPBE against r²SCAN": {"on_each_member's_sign": {"agree": 3, "disagree": 0}, "on_each_pair's_order": {"agree": 3, "disagree": 0}, "mean_difference": -0.137, "mean_absolute_difference_as_percent_of_the_mean_size": 3.7, "mean_absolute_difference_in_changes_between_members_as_percent_of_their_mean_size": 7.6}, "PBEsol against r²SCAN": {"on_each_member's_sign": {"agree": 3, "disagree": 0}, "on_each_pair's_order": {"agree": 3, "disagree": 0}, "mean_difference": 0.04, "mean_absolute_difference_as_percent_of_the_mean_size": 1.6, "mean_absolute_difference_in_changes_between_members_as_percent_of_their_mean_size": 25.8}}}, {"quantity": "shift from the substrate's own line, of a surface atom that the species has changed, in eV", "methods_and_checks": ["Plane-wave PAW DFT in VASP 6.6.1, as the difference of total energies with and without a core hole, corrected on a surface for the hole's periodic images. Each functional takes the same structure, which r²SCAN+rVV10 in our DFT code relaxed, mostly from a learned potential's proposal. Each element's binding energies are tied to one measured line, so the functionals' agreement on their size shows little, and it's their changes between members that test them. The runs have a frozen core, and on our test molecules r²SCAN's 2p shifts of Al, Si, P and S were on average 6 to 7% larger than all-electron PySCF's, by up to 0.6 eV, and some metals' were off by as large a share or more. A small shift whose initial- and final-state parts nearly cancel can be off by a larger one. A member with unlike atoms of an element gives the sort that its note names. Unless the quantity names an element, that atom can be of another element from one member to the next, as the one that binds comes first. Outside metals each face has its own zero, its vacuum level, so a change of binding energy between faces includes that of their potentials, and spectra wouldn't show it as it stands. Members can differ in their site and coverage, and their own records have the known errors."], "members": [{"member": "bare Ru(0001)", "note": "3d5/2 of surface Ru bonded to 9 Ru, and to Si of the species; its own record has a doubt; its sort is unchecked against measurements", "r²SCAN": -0.4, "RPBE": -0.39, "PBEsol": -0.39}, {"member": "Ru(0001), with a full layer of H in fcc hollows", "note": "3d5/2 of surface Ru bonded to 2 H and 9 Ru, and to Si of the species; its sort is unchecked against measurements", "r²SCAN": -0.2, "RPBE": -0.19, "PBEsol": -0.23}, {"member": "Ru(0001), with a quarter layer of O in hcp hollows (2×2)", "note": "3d5/2 of surface Ru bonded to 9 Ru, and to Si of the species; its sort is unchecked against measurements", "r²SCAN": -0.32, "RPBE": -0.32, "PBEsol": -0.34}], "agreement": {"margin": 0.1, "all methods": {"on_each_member's_sign": {"agree": 3, "disagree": 0}, "on_each_pair's_order": {"agree": 2, "disagree": 0, "too_close_to_tell": 1}}, "RPBE against r²SCAN": {"on_each_member's_sign": {"agree": 3, "disagree": 0}, "on_each_pair's_order": {"agree": 2, "disagree": 0, "too_close_to_tell": 1}, "mean_difference": 0.00667, "mean_absolute_difference_as_percent_of_the_mean_size": 2.2, "mean_absolute_difference_in_changes_between_members_as_percent_of_their_mean_size": 5.0}, "PBEsol against r²SCAN": {"on_each_member's_sign": {"agree": 3, "disagree": 0}, "on_each_pair's_order": {"agree": 2, "disagree": 0, "too_close_to_tell": 1}, "mean_difference": -0.0133, "mean_absolute_difference_as_percent_of_the_mean_size": 6.5, "mean_absolute_difference_in_changes_between_members_as_percent_of_their_mean_size": 20.0}}}]}